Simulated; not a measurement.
{"material": "amorphous GeO₂ on 3C-SiC", "family": "amorphous insulators on silicon, germanium and other cubic channels", "design": {"channel": "3C-SiC", "host": "Ge", "guest": null, "share": 0.2, "nitrogen": 0}, "what": "one periodic stack of amorphous GeO₂ and 3C-SiC(001), with two interfaces", "formula": "C60Ge30O80Si70", "method": "A stack is periodic, with two abrupt interfaces on 3C-SiC(001), and has no native oxide, interlayer, hydrogen or fixed charge. Both of the channel's faces end in Si. The insulator has just enough extra anions to take the electrons of the faces' cut bonds. The insulator was melted and quenched between the faces by the learned potential PET-MAD, with every mass set to 25 u, under restraints that keep the channel whole, its back bonds free of anions, the anions apart and the film unpolarised. Then r²SCAN relaxed it for up to about eight steps at one k-point, with the channel's inner planes held, and lined up the two sides by the potentials at their atoms. The insulator's edges are medians over 6 cells of the glass alone, which PET-MAD quenched and r²SCAN relaxed. They are from PBE0 with 1/ε∞ of exact exchange, in one snapshot of PET-MAD's zero-point and 300 K vibrations. The channel's edges are HSE06's at r²SCAN's lattice, with the valence edge raised as spin–orbit coupling raises r²SCAN's. The code is our DFT code, but for the channel's lattice and spin–orbit shift and the glass's ε∞, which are VASP's.", "check_against_measurements": {"summary": "This method failed its check, against internal photoemission from one group on 12 channels and photoemission from seven groups on silicon. Between channels, a change in the insulator's conduction edge over the channel's valence edge was 0.68 eV off (root mean square), where 0.5 was allowed and predicting no change gives 0.70. A change of insulator was 0.69 eV off for electrons, against 0.64, and 0.87 for holes, against 0.92. Without silica, both were about twice as far off as predicting no change. Against internal photoemission, the conduction edges of insulators other than silica lay 0.5 eV too low on silicon, on average, and 0.5 eV too high on germanium. Barriers for holes were 0.7 eV too high on average, and Al₂O₃'s and HfO₂'s on silicon 0.9 to 2.3 eV too high. Nine of the alloy channels weren't compared, SiGe among them. The channel's gap, which the barrier for electrons subtracts, is unchecked, as are the density, the permittivity and the bonds.", "properties": {}}, "caveats": ["The potential feels no long-range field, and it sets where the ions near the interface end up, and so the interface's dipole. Melting eight pairs again in r²SCAN moved their mean barriers by up to 0.7 eV, and the standard errors leave that out.", "A stack has a gap if r²SCAN gives it over 0.3 eV at its one k-point. The others are averaged in, and the mean is unsound if they are the majority.", "By our own rule, a cell is partly crystallised if its cations' strongest Bragg peak is over half a perfect crystal's. Glassy ones have 0.15 to 0.4 of it, and some lie between.", "The hybrid's gaps of these glasses can miss those of real films by about 2 eV either way. Silica's is 9.9 eV against a measured 8.9 (Afanas'ev and Stesmans, 2000)."], "this_stack": {"electron_barrier_ev": 0.872, "hole_barrier_ev": 3.551, "r2scan_gap_at_one_k_point_ev": 2.241}, "mean_of_all_stacks": {"electron_barrier_ev": 0.73, "hole_barrier_ev": 3.694, "percent_with_a_gap": 80.0}, "partly_crystallised": false, "strongest_bragg_peak_of_the_cations": 0.272, "mean_atom_of_the_channel_faces": {"bonds_to_insulator_anions": 2.0, "bonds_to_insulator_cations": 0.0, "bonds_along_the_face": 0.0, "share_with_under_four_bonds": 0.0}, "largest_force_left_ev_angstrom": 0.074, "quench_ps": 14.1, "structure_from_learned_potential": {"lattice_angstrom": [[8.708, 4.354, 0.0], [-4.354, 8.708, 0.0], [0.0, 0.0, 34.427]], "sites_fractional": [["Si", 0.9941, 0.9994, 0.3784], ["Si", 0.2804, 0.0944, 0.376], ["Si", 0.2092, 0.401, 0.3763], ["Si", 0.4873, 0.4945, 0.376], ["Si", 0.4149, 0.805, 0.3762], ["Si", 0.7011, 0.9008, 0.3778], ["Si", 0.5661, 0.1804, 0.3817], ["Si", 0.9237, 0.3157, 0.3826], ["Si", 0.7672, 0.5968, 0.3832], ["Si", 0.1349, 0.7026, 0.3829], ["C", 0.2468, 0.2486, 0.3453], ["C", 0.3484, 0.9495, 0.3459], ["C", 0.4509, 0.6496, 0.3457], ["C", 0.5467, 0.3404, 0.3489], ["C", 0.6437, 0.0493, 0.3476], ["C", 0.7473, 0.7469, 0.3482], ["C", 0.8518, 0.4569, 0.3507], ["C", 0.946, 0.1553, 0.3494], ["C", 0.0514, 0.844, 0.3503], ["C", 0.1558, 0.5545, 0.3477], ["Si", 0.0956, 0.2006, 0.3157], ["Si", 0.1981, 0.8973, 0.316], ["Si", 0.301, 0.6015, 0.3151], ["Si", 0.3988, 0.2969, 0.3154], ["Si", 0.4982, 0.9999, 0.3151], ["Si", 0.6011, 0.6994, 0.3154], ["Si", 0.7012, 0.3974, 0.3179], ["Si", 0.7965, 0.1031, 0.3172], ["Si", 0.9004, 0.7955, 0.3175], ["Si", 0.0001, 0.5049, 0.3174], ["C", 0.15, 0.05, 0.2846], ["C", 0.45, 0.15, 0.2846], ["C", 0.35, 0.45, 0.2846], ["C", 0.65, 0.55, 0.2846], ["C", 0.55, 0.85, 0.2846], ["C", 0.85, 0.95, 0.2846], ["C", 0.75, 0.25, 0.2846], ["C", 0.05, 0.35, 0.2846], ["C", 0.95, 0.65, 0.2846], ["C", 0.25, 0.75, 0.2846], ["Si", 0.0, 0.0, 0.2529], ["Si", 0.3, 0.1, 0.2529], ["Si", 0.2, 0.4, 0.2529], ["Si", 0.5, 0.5, 0.2529], ["Si", 0.4, 0.8, 0.2529], ["Si", 0.7, 0.9, 0.2529], ["Si", 0.6, 0.2, 0.2529], ["Si", 0.9, 0.3, 0.2529], ["Si", 0.8, 0.6, 0.2529], ["Si", 0.1, 0.7, 0.2529], ["C", 0.25, 0.25, 0.2213], ["C", 0.35, 0.95, 0.2213], ["C", 0.45, 0.65, 0.2213], ["C", 0.55, 0.35, 0.2213], ["C", 0.65, 0.05, 0.2213], ["C", 0.75, 0.75, 0.2213], ["C", 0.85, 0.45, 0.2213], ["C", 0.95, 0.15, 0.2213], ["C", 0.05, 0.85, 0.2213], ["C", 0.15, 0.55, 0.2213], ["Si", 0.1, 0.2, 0.1897], ["Si", 0.2, 0.9, 0.1897], ["Si", 0.3, 0.6, 0.1897], ["Si", 0.4, 0.3, 0.1897], ["Si", 0.5, 1.0, 0.1897], ["Si", 0.6, 0.7, 0.1897], ["Si", 0.7, 0.4, 0.1897], ["Si", 0.8, 0.1, 0.1897], ["Si", 0.9, 0.8, 0.1897], ["Si", 1.0, 0.5, 0.1897], ["C", 0.15, 0.05, 0.1581], ["C", 0.45, 0.15, 0.1581], ["C", 0.35, 0.45, 0.1581], ["C", 0.65, 0.55, 0.1581], ["C", 0.55, 0.85, 0.1581], ["C", 0.85, 0.95, 0.1581], ["C", 0.75, 0.25, 0.1581], ["C", 0.05, 0.35, 0.1581], ["C", 0.95, 0.65, 0.1581], ["C", 0.25, 0.75, 0.1581], ["Si", 0.0, 0.0, 0.1265], ["Si", 0.3, 0.1, 0.1265], ["Si", 0.2, 0.4, 0.1265], ["Si", 0.5, 0.5, 0.1265], ["Si", 0.4, 0.8, 0.1265], ["Si", 0.7, 0.9, 0.1265], ["Si", 0.6, 0.2, 0.1265], ["Si", 0.9, 0.3, 0.1265], ["Si", 0.8, 0.6, 0.1265], ["Si", 0.1, 0.7, 0.1265], ["C", 0.25, 0.25, 0.0949], ["C", 0.35, 0.95, 0.0949], ["C", 0.45, 0.65, 0.0949], ["C", 0.55, 0.35, 0.0949], ["C", 0.65, 0.05, 0.0949], ["C", 0.75, 0.75, 0.0949], ["C", 0.85, 0.45, 0.0949], ["C", 0.95, 0.15, 0.0949], ["C", 0.05, 0.85, 0.0949], ["C", 0.15, 0.55, 0.0949], ["Si", 0.1012, 0.1982, 0.0637], ["Si", 0.2, 0.8999, 0.0633], ["Si", 0.2997, 0.6016, 0.0634], ["Si", 0.3979, 0.3035, 0.0638], ["Si", 0.4999, 0.0032, 0.063], ["Si", 0.6038, 0.7032, 0.0616], ["Si", 0.7004, 0.4023, 0.0637], ["Si", 0.7995, 0.1013, 0.0642], ["Si", 0.896, 0.7987, 0.0618], ["Si", 0.9989, 0.4989, 0.0627], ["C", 0.1502, 0.049, 0.0317], ["C", 0.4464, 0.156, 0.0326], ["C", 0.3491, 0.4532, 0.0317], ["C", 0.6528, 0.5505, 0.0302], ["C", 0.5547, 0.8568, 0.0289], ["C", 0.8477, 0.9545, 0.0319], ["C", 0.7495, 0.2516, 0.0331], ["C", 0.0521, 0.3463, 0.0322], ["C", 0.9446, 0.6461, 0.0285], ["C", 0.2505, 0.7509, 0.0315], ["Si", 0.0007, 0.9943, 0.001], ["Si", 0.2992, 0.1026, 0.0011], ["Si", 0.1999, 0.3999, 0.001], ["Si", 0.4974, 0.5084, 0.0008], ["Si", 0.3994, 0.8052, 0.0004], ["Si", 0.6964, 0.9412, 0.9979], ["Si", 0.5927, 0.2205, 0.0028], ["Si", 0.9048, 0.2838, 0.0023], ["Si", 0.8032, 0.5678, 0.995], ["Si", 0.101, 0.6979, 0.0005], ["O", 0.872, 0.8128, 0.6657], ["Ge", 0.8955, 0.8923, 0.6206], ["O", 0.3863, 0.4631, 0.5843], ["O", 0.8052, 0.5666, 0.8716], ["O", 0.7463, 0.6288, 0.9541], ["O", 0.847, 0.9619, 0.536], ["O", 0.5087, 0.0432, 0.7688], ["O", 0.8956, 0.1412, 0.4695], ["O", 0.0534, 0.8476, 0.9794], ["O", 0.0456, 0.9358, 0.7879], ["O", 0.1144, 0.0268, 0.5128], ["Ge", 0.1993, 0.5338, 0.8256], ["O", 0.798, 0.9875, 0.7479], ["Ge", 0.9473, 0.9978, 0.4954], ["O", 0.5456, 0.362, 0.9788], ["O", 0.1509, 0.5487, 0.9788], ["Ge", 0.1673, 0.2668, 0.7668], ["O", 0.324, 0.7081, 0.609], ["O", 0.6202, 0.5395, 0.4005], ["O", 0.0241, 0.7914, 0.5976], ["O", 0.25, 0.2513, 0.979], ["O", 0.9665, 0.8451, 0.4701], ["Ge", 0.9481, 0.6749, 0.4569], ["O", 0.1308, 0.3941, 0.8008], ["O", 0.7321, 0.3718, 0.6316], ["O", 0.413, 0.1428, 0.4008], ["O", 0.4317, 0.1963, 0.8415], ["Ge", 0.0433, 0.7583, 0.7829], ["O", 0.8153, 0.6654, 0.4237], ["O", 0.3536, 0.7284, 0.5338], ["Ge", 0.7612, 0.769, 0.9223], ["O", 0.3491, 0.9543, 0.9789], ["O", 0.9527, 0.141, 0.9789], ["O", 0.6887, 0.4018, 0.4757], ["O", 0.6179, 0.8143, 0.8944], ["O", 0.2435, 0.9741, 0.6112], ["O", 0.6819, 0.3855, 0.7108], ["O", 0.1458, 0.5563, 0.5471], ["O", 0.7561, 0.5064, 0.7828], ["O", 0.6448, 0.1466, 0.4968], ["Ge", 0.3704, 0.5505, 0.6288], ["O", 0.0767, 0.3516, 0.4006], ["O", 0.199, 0.681, 0.7961], ["O", 0.6456, 0.1576, 0.4218], ["O", 0.6985, 0.9708, 0.8269], ["Ge", 0.3945, 0.0649, 0.8083], ["O", 0.9251, 0.787, 0.9007], ["O", 0.3582, 0.1803, 0.5144], ["O", 0.0025, 0.2103, 0.7547], ["O", 0.3485, 0.4484, 0.4002], ["Ge", 0.3239, 0.5513, 0.5436], ["Ge", 0.495, 0.7964, 0.5113], ["O", 0.1082, 0.3221, 0.5029], ["Ge", 0.4677, 0.3637, 0.8274], ["Ge", 0.1337, 0.1151, 0.6166], ["O", 0.5479, 0.9509, 0.5417], ["Ge", 0.6614, 0.3743, 0.7609], ["O", 0.4177, 0.4748, 0.5053], ["O", 0.1705, 0.1973, 0.6598], ["O", 0.9604, 0.0629, 0.6194], ["O", 0.728, 0.2271, 0.7832], ["Ge", 0.1851, 0.8086, 0.6212], ["O", 0.4456, 0.9184, 0.4758], ["O", 0.1641, 0.7646, 0.6701], ["Ge", 0.2856, 0.3163, 0.6781], ["O", 0.4587, 0.2796, 0.6654], ["O", 0.1669, 0.2202, 0.5765], ["O", 0.9952, 0.7058, 0.7362], ["O", 0.6502, 0.4747, 0.5566], ["O", 0.2437, 0.4758, 0.6574], ["O", 0.7705, 0.8875, 0.9594], ["O", 0.0484, 0.9817, 0.7079], ["O", 0.1075, 0.5749, 0.8683], ["O", 0.9127, 0.3728, 0.5625], ["Ge", 0.9719, 0.0361, 0.7509], ["O", 0.635, 0.0845, 0.9784], ["O", 0.6192, 0.4074, 0.8497], ["O", 0.2432, 0.1187, 0.7865], ["O", 0.8606, 0.4196, 0.9777], ["O", 0.9281, 0.5584, 0.495], ["Ge", 0.7455, 0.3511, 0.5813], ["O", 0.8316, 0.3307, 0.4202], ["Ge", 0.0179, 0.452, 0.5274], ["Ge", 0.1833, 0.183, 0.527], ["O", 0.4478, 0.6559, 0.9788], ["O", 0.8469, 0.951, 0.3995], ["O", 0.0767, 0.638, 0.4232], ["O", 0.622, 0.6784, 0.5002], ["O", 0.6792, 0.1843, 0.5751], ["Ge", 0.6824, 0.0544, 0.7816], ["O", 0.9197, 0.7084, 0.8168], ["O", 0.1401, 0.0472, 0.4004], ["O", 0.4129, 0.9148, 0.8367], ["O", 0.4875, 0.3822, 0.7764], ["O", 0.728, 0.9062, 0.603], ["Ge", 0.5979, 0.4963, 0.5083], ["O", 0.3555, 0.4882, 0.8449], ["O", 0.5933, 0.6923, 0.8213], ["O", 0.5255, 0.5564, 0.6545], ["Ge", 0.5996, 0.3958, 0.6659], ["Ge", 0.7077, 0.0151, 0.563], ["Ge", 0.744, 0.2378, 0.4581], ["O", 0.259, 0.3316, 0.7277], ["Ge", 0.7014, 0.5512, 0.83], ["O", 0.5563, 0.8514, 0.3998], ["Ge", 0.4875, 0.0715, 0.5007], ["Ge", 0.9541, 0.6629, 0.8651], ["O", 0.2807, 0.7615, 0.4012], ["Ge", 0.0169, 0.8102, 0.6957], ["Ge", 0.5804, 0.8493, 0.8452]]}, "structure_after_r2scan": {"lattice_angstrom": [[8.708, 4.354, 0.0], [-4.354, 8.708, 0.0], [0.0, 0.0, 34.427]], "sites_fractional": [["Si", 0.9955, 0.9988, 0.3778], ["Si", 0.2809, 0.0936, 0.3756], ["Si", 0.2072, 0.4012, 0.3766], ["Si", 0.4871, 0.4944, 0.3764], ["Si", 0.4162, 0.8051, 0.3755], ["Si", 0.7025, 0.8988, 0.3773], ["Si", 0.5668, 0.1791, 0.3844], ["Si", 0.9231, 0.3124, 0.3806], ["Si", 0.7688, 0.5926, 0.3833], ["Si", 0.1371, 0.7041, 0.3823], ["C", 0.246, 0.2489, 0.3458], ["C", 0.3497, 0.95, 0.3456], ["C", 0.4515, 0.6488, 0.3457], ["C", 0.5473, 0.3389, 0.3501], ["C", 0.6462, 0.0514, 0.349], ["C", 0.7493, 0.7445, 0.3487], ["C", 0.8513, 0.4554, 0.3504], ["C", 0.9479, 0.1539, 0.3488], ["C", 0.0523, 0.8436, 0.3501], ["C", 0.1552, 0.5545, 0.3479], ["Si", 0.0968, 0.2006, 0.3154], ["Si", 0.1993, 0.8974, 0.3158], ["Si", 0.3012, 0.6014, 0.3151], ["Si", 0.3994, 0.2964, 0.316], ["Si", 0.4996, 0.0014, 0.3155], ["Si", 0.6016, 0.6986, 0.3155], ["Si", 0.7002, 0.3968, 0.318], ["Si", 0.7973, 0.1031, 0.3172], ["Si", 0.9011, 0.7952, 0.3174], ["Si", 0.0002, 0.5047, 0.3172], ["C", 0.15, 0.05, 0.2846], ["C", 0.45, 0.15, 0.2846], ["C", 0.35, 0.45, 0.2846], ["C", 0.65, 0.55, 0.2846], ["C", 0.55, 0.85, 0.2846], ["C", 0.85, 0.95, 0.2846], ["C", 0.75, 0.25, 0.2846], ["C", 0.05, 0.35, 0.2846], ["C", 0.95, 0.65, 0.2846], ["C", 0.25, 0.75, 0.2846], ["Si", 0.0, 0.0, 0.2529], ["Si", 0.3, 0.1, 0.2529], ["Si", 0.2, 0.4, 0.2529], ["Si", 0.5, 0.5, 0.2529], ["Si", 0.4, 0.8, 0.2529], ["Si", 0.7, 0.9, 0.2529], ["Si", 0.6, 0.2, 0.2529], ["Si", 0.9, 0.3, 0.2529], ["Si", 0.8, 0.6, 0.2529], ["Si", 0.1, 0.7, 0.2529], ["C", 0.25, 0.25, 0.2213], ["C", 0.35, 0.95, 0.2213], ["C", 0.45, 0.65, 0.2213], ["C", 0.55, 0.35, 0.2213], ["C", 0.65, 0.05, 0.2213], ["C", 0.75, 0.75, 0.2213], ["C", 0.85, 0.45, 0.2213], ["C", 0.95, 0.15, 0.2213], ["C", 0.05, 0.85, 0.2213], ["C", 0.15, 0.55, 0.2213], ["Si", 0.1, 0.2, 0.1897], ["Si", 0.2, 0.9, 0.1897], ["Si", 0.3, 0.6, 0.1897], ["Si", 0.4, 0.3, 0.1897], ["Si", 0.5, 1.0, 0.1897], ["Si", 0.6, 0.7, 0.1897], ["Si", 0.7, 0.4, 0.1897], ["Si", 0.8, 0.1, 0.1897], ["Si", 0.9, 0.8, 0.1897], ["Si", 1.0, 0.5, 0.1897], ["C", 0.15, 0.05, 0.1581], ["C", 0.45, 0.15, 0.1581], ["C", 0.35, 0.45, 0.1581], ["C", 0.65, 0.55, 0.1581], ["C", 0.55, 0.85, 0.1581], ["C", 0.85, 0.95, 0.1581], ["C", 0.75, 0.25, 0.1581], ["C", 0.05, 0.35, 0.1581], ["C", 0.95, 0.65, 0.1581], ["C", 0.25, 0.75, 0.1581], ["Si", 0.0, 0.0, 0.1265], ["Si", 0.3, 0.1, 0.1265], ["Si", 0.2, 0.4, 0.1265], ["Si", 0.5, 0.5, 0.1265], ["Si", 0.4, 0.8, 0.1265], ["Si", 0.7, 0.9, 0.1265], ["Si", 0.6, 0.2, 0.1265], ["Si", 0.9, 0.3, 0.1265], ["Si", 0.8, 0.6, 0.1265], ["Si", 0.1, 0.7, 0.1265], ["C", 0.25, 0.25, 0.0949], ["C", 0.35, 0.95, 0.0949], ["C", 0.45, 0.65, 0.0949], ["C", 0.55, 0.35, 0.0949], ["C", 0.65, 0.05, 0.0949], ["C", 0.75, 0.75, 0.0949], ["C", 0.85, 0.45, 0.0949], ["C", 0.95, 0.15, 0.0949], ["C", 0.05, 0.85, 0.0949], ["C", 0.15, 0.55, 0.0949], ["Si", 0.1015, 0.198, 0.0637], ["Si", 0.2002, 0.8996, 0.0633], ["Si", 0.2999, 0.6012, 0.0633], ["Si", 0.3981, 0.3029, 0.0638], ["Si", 0.5005, 0.0028, 0.0628], ["Si", 0.604, 0.7029, 0.0616], ["Si", 0.7007, 0.4016, 0.0637], ["Si", 0.7994, 0.1006, 0.0641], ["Si", 0.8964, 0.7984, 0.0619], ["Si", 0.9993, 0.4983, 0.0628], ["C", 0.1506, 0.0486, 0.0319], ["C", 0.4468, 0.1555, 0.0326], ["C", 0.3494, 0.4526, 0.0318], ["C", 0.6535, 0.5502, 0.0303], ["C", 0.5559, 0.8561, 0.0287], ["C", 0.8479, 0.9531, 0.0317], ["C", 0.7497, 0.2508, 0.0332], ["C", 0.0524, 0.346, 0.0324], ["C", 0.9453, 0.6455, 0.029], ["C", 0.2509, 0.7505, 0.0316], ["Si", 0.0012, 0.9944, 0.0015], ["Si", 0.2996, 0.1022, 0.0013], ["Si", 0.2001, 0.399, 0.0013], ["Si", 0.498, 0.5076, 0.0011], ["Si", 0.4, 0.8047, 0.0006], ["Si", 0.6979, 0.94, 0.9975], ["Si", 0.5934, 0.2194, 0.003], ["Si", 0.9052, 0.2832, 0.0028], ["Si", 0.8056, 0.5664, 0.9962], ["Si", 0.1012, 0.6971, 0.001], ["O", 0.9006, 0.7903, 0.6535], ["Ge", 0.9465, 0.8803, 0.6107], ["O", 0.4143, 0.4547, 0.5914], ["O", 0.8309, 0.5431, 0.8701], ["O", 0.7546, 0.629, 0.9547], ["O", 0.9247, 0.0163, 0.5361], ["O", 0.5315, 0.0333, 0.7681], ["O", 0.9301, 0.1191, 0.4593], ["O", 0.052, 0.8465, 0.9799], ["O", 0.0608, 0.9132, 0.7809], ["O", 0.1651, 0.0011, 0.4966], ["Ge", 0.2096, 0.5155, 0.82], ["O", 0.8097, 0.9736, 0.7447], ["Ge", 0.9872, 0.9866, 0.4894], ["O", 0.5463, 0.3613, 0.9792], ["O", 0.1507, 0.5479, 0.9792], ["Ge", 0.1871, 0.2376, 0.7647], ["O", 0.392, 0.7168, 0.62], ["O", 0.6202, 0.5393, 0.4011], ["O", 0.0974, 0.7932, 0.594], ["O", 0.2498, 0.2507, 0.9793], ["O", 0.9404, 0.8187, 0.4789], ["Ge", 0.9574, 0.6568, 0.4581], ["O", 0.1503, 0.3628, 0.7993], ["O", 0.7778, 0.3274, 0.6329], ["O", 0.4114, 0.1403, 0.401], ["O", 0.4432, 0.1883, 0.8383], ["Ge", 0.0411, 0.7363, 0.7775], ["O", 0.8245, 0.6415, 0.4254], ["O", 0.3943, 0.6982, 0.5392], ["Ge", 0.7756, 0.7658, 0.923], ["O", 0.349, 0.9536, 0.9793], ["O", 0.9528, 0.1407, 0.9795], ["O", 0.7351, 0.3487, 0.4882], ["O", 0.6351, 0.7953, 0.8925], ["O", 0.2908, 0.9734, 0.6273], ["O", 0.7275, 0.3524, 0.7112], ["O", 0.1811, 0.5205, 0.5471], ["O", 0.7868, 0.4858, 0.7834], ["O", 0.698, 0.0809, 0.4956], ["Ge", 0.4281, 0.5502, 0.6345], ["O", 0.0713, 0.3551, 0.4007], ["O", 0.1956, 0.6497, 0.7864], ["O", 0.6255, 0.1511, 0.4294], ["O", 0.7212, 0.9531, 0.826], ["Ge", 0.4142, 0.0496, 0.8069], ["O", 0.9381, 0.7742, 0.8998], ["O", 0.4048, 0.1501, 0.5045], ["O", 0.0232, 0.1883, 0.7499], ["O", 0.3471, 0.4489, 0.4003], ["Ge", 0.3588, 0.522, 0.5472], ["Ge", 0.533, 0.7621, 0.5139], ["O", 0.1426, 0.2927, 0.5001], ["Ge", 0.4854, 0.3537, 0.8237], ["Ge", 0.1768, 0.1047, 0.6146], ["O", 0.5863, 0.9213, 0.539], ["Ge", 0.6972, 0.3518, 0.7609], ["O", 0.4566, 0.4371, 0.5114], ["O", 0.1993, 0.2318, 0.6493], ["O", 0.0044, 0.0521, 0.6171], ["O", 0.758, 0.2078, 0.7862], ["Ge", 0.238, 0.8026, 0.6271], ["O", 0.4778, 0.8688, 0.4749], ["O", 0.1826, 0.736, 0.6717], ["Ge", 0.3259, 0.3081, 0.6775], ["O", 0.4975, 0.2599, 0.6666], ["O", 0.2261, 0.1666, 0.5689], ["O", 0.9793, 0.6921, 0.7312], ["O", 0.69, 0.4562, 0.5624], ["O", 0.3116, 0.4839, 0.6681], ["O", 0.7713, 0.8923, 0.9575], ["O", 0.0526, 0.9616, 0.701], ["O", 0.1262, 0.5672, 0.8631], ["O", 0.9532, 0.3441, 0.5626], ["Ge", 0.9851, 0.0159, 0.7449], ["O", 0.6358, 0.0836, 0.9787], ["O", 0.6311, 0.3972, 0.8489], ["O", 0.2587, 0.089, 0.7852], ["O", 0.8613, 0.4188, 0.9783], ["O", 0.9626, 0.5314, 0.4945], ["Ge", 0.7865, 0.3213, 0.582], ["O", 0.818, 0.3088, 0.4161], ["Ge", 0.0527, 0.4208, 0.5257], ["Ge", 0.2295, 0.1493, 0.5186], ["O", 0.449, 0.6553, 0.9791], ["O", 0.8487, 0.9478, 0.3993], ["O", 0.0874, 0.6457, 0.4244], ["O", 0.6579, 0.6413, 0.5023], ["O", 0.7056, 0.1645, 0.5719], ["Ge", 0.7047, 0.0382, 0.7814], ["O", 0.9283, 0.7024, 0.8158], ["O", 0.1411, 0.0455, 0.4], ["O", 0.4353, 0.9007, 0.8355], ["O", 0.521, 0.3646, 0.7732], ["O", 0.7883, 0.8812, 0.5875], ["Ge", 0.6364, 0.4626, 0.5138], ["O", 0.3731, 0.485, 0.8365], ["O", 0.6182, 0.6768, 0.8189], ["O", 0.5921, 0.5335, 0.6547], ["Ge", 0.6464, 0.3656, 0.6661], ["Ge", 0.7531, 0.0079, 0.5515], ["Ge", 0.7696, 0.2073, 0.4567], ["O", 0.2886, 0.2923, 0.7266], ["Ge", 0.7234, 0.5349, 0.8294], ["O", 0.5575, 0.8514, 0.3991], ["Ge", 0.5267, 0.0294, 0.4934], ["Ge", 0.9702, 0.6524, 0.8637], ["O", 0.2824, 0.7639, 0.4005], ["Ge", 0.024, 0.7874, 0.69], ["Ge", 0.6017, 0.8319, 0.8437]]}, "definitions": "The barrier for holes is the channel's valence edge less the insulator's, and that for electrons is the insulator's conduction edge less the channel's. By our own rule, the glass's valence edge passes over one filled level for every 20 anions, which in oxides usually puts it 0.2 to 0.7 eV under the highest, and with nitrogen can put it further. Its conduction edge passes over up to as many empty levels that are spread over fewer than ten atoms.", "run_times": ["r²SCAN and HSE06 on the channel's crystal in our DFT code (8 atoms): 9 s on 16 vCPUs (AMD EPYC).", "melt, quench and vibrations of the glass with PET-MAD, 6 runs (114 atoms): 2,234 to 2,953 s each on 4 vCPUs (AMD EPYC).", "r²SCAN relaxation of the glass in our DFT code, 6 runs (114 atoms): 148 to 634 s each on 16 vCPUs (AMD EPYC, Intel Xeon).", "levels of the glass in our DFT code, once with HSE06 and twice with dielectric-dependent PBE0, 6 runs (114 atoms): 408 to 4,064 s each on 16 vCPUs (AMD EPYC, Intel Xeon).", "melt and quench of the insulator on the channel with PET-MAD, 10 runs (240 atoms): 772 to 3,277 s each on 16 vCPUs (AMD EPYC, Intel Xeon).", "r²SCAN relaxation of the stack in our DFT code, 10 runs (240 atoms): 94 to 391 s each on 16 vCPUs (AMD EPYC, Intel Xeon)."]}